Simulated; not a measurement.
{"formula": "TaVPd4", "space_group": "Pmmm", "property": "magnetic ordering temperature, exchange couplings and magnons", "method": {"name": "r²SCAN linear response, with a classical Monte Carlo", "program": "The DFT code and UppASD 6.0.2"}, "notes": ["The spins are turned slightly, with all the electrons free to relax, and the energy is mapped on E = −Σ J e·e over pairs of unit vectors, so a positive J favours parallel spins.", "The Curie–Weiss temperature is much rougher than an ordering temperature, and can have the wrong sign where couplings compete.", "A coupling's neighbours are the number of such pairs that an atom of its first site has, on average.", "The values leave out spin–orbit coupling.", "The remaining notes are on the crystal's structure and ground state.", "r²SCAN can give a metal moments that are too large, or that the real one lacks, and can choose the wrong order."], "caution": "Some of these results are doubtful; see the notes after them.", "structure": {"cell": {"a": 2.813, "b": 3.843, "c": 8.344}, "sites": [["Ta", "1a", 0, 0, 0], ["V", "1h", 0.5, 0.5, 0.5], ["Pd", "2q", 0, 0, 0.3381], ["Pd", "2t", 0.5, 0.5, 0.168]], "relaxed_in": "r²SCAN", "starting_structure": "a calculated one from the Open Quantum Materials Database"}, "values": {"neel_temperature_K": 445, "mean_field_temperature_K": 654, "curie_weiss_temperature_K": -579, "model_keeps_the_order": true, "magnon_bandwidth_meV": 211, "fastest_magnon_speed_km_per_s": 100, "slowest_magnon_speed_km_per_s": 58, "mean_spins_with_what_they_induce_μB": {"V": 1.79}, "chief_couplings": [{"pair": "V–V", "distance_Å": 2.81, "neighbours": 2, "spins": "opposed", "J_meV": -51.6}, {"pair": "V–V", "distance_Å": 3.84, "neighbours": 2, "spins": "opposed", "J_meV": -23.0}, {"pair": "V–V", "distance_Å": 4.76, "neighbours": 4, "spins": "parallel", "J_meV": -4.5}, {"pair": "V–V", "distance_Å": 5.63, "neighbours": 2, "spins": "parallel", "J_meV": 2.3}, {"pair": "V–V", "distance_Å": 6.81, "neighbours": 4, "spins": "opposed", "J_meV": -1.9}, {"pair": "V–V", "distance_Å": 9.52, "neighbours": 4, "spins": "parallel", "J_meV": 2.2}, {"pair": "V–V", "distance_Å": 11.34, "neighbours": 4, "spins": "parallel", "J_meV": 1.3}]}, "ground_state": {"method": "r²SCAN", "program": "dft", "energy_above_hull_meV_per_atom": 29, "magnetic_order": "antiferromagnetic"}, "notes_on_the_results": {"notes": ["In this calculation it is a metal.", "All of one atom's couplings add up to: V +169 meV. In such a sum each counts as positive where it favours this order. The model fades them out between 12 and 24 Å, and each sum is of the faded ones, though the chief couplings are given whole. In the model, parallel spins lie 159 meV per spin above this order, with the structure held.", "In the model this order is stable against every small turn, so no spiral, canting or other order lies lower.", "The magnons are from linear spin-wave theory without anisotropy. The higher magnons would be broadened by the electrons' spin flips.", "The response is on a k-mesh of 486 points, with a smearing of 0.1 eV.", "A metal's distant couplings converge slowly. In our test on 142 metals of up to 16 atoms, by the force theorem, a k-mesh 1.5 times as fine, with the couplings faded out by 36 Å, changed the mean-field temperature by a median 1%. It changed those stiffnesses and magnon speeds that we would give as values by a median 3%, and one in ten by over 14%, and it reversed the order's stability against small turns in 9 of the metals."]}, "run_times": {"this_property": ["r²SCAN single point (12 atoms, 96 k-points, spin-polarised, light settings): 11 s on 4 vCPUs (Intel Xeon).", "r²SCAN single point with exchange couplings (12 atoms, 486 k-points, spin-polarised): 17 min on 8 vCPUs (Intel Xeon).", "UppASD, classical Heisenberg Monte Carlo temperature scan with the model's ground state and spin waves (2 spins and 624 couplings per cell, supercells of some thousands of spins): 5.0 min on 2 vCPUs (AMD EPYC).", "Together these used 2.5 vCPU-hours."]}}